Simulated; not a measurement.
{"formula": "ScPtZn3", "space_group": "Pm-3m", "property": "plasma frequency and Fermi velocity", "method": {"name": "r²SCAN", "program": "The DFT code and BoltzTraP2 26.3.1", "known_error": "In our tests on 28 metals, its plasma frequencies missed the measured ones by 13% in the median and were mostly too high, most of all in the magnets Fe and FeSn, at 1.7 and 2.6 times the measured."}, "notes": ["BoltzTraP2 interpolated the bands from 570 irreducible k-points. The sums over the Fermi surface are at 300 K, without spin–orbit coupling. The plasma frequency is Drude's, unscreened. All electrons are taken to have one mean free path λ, which isn't calculated. Correlations that make electrons heavier are left out."], "structure": {"cell": {"a": 6.217}, "sites": [["Sc", "3c", 0, 0.5, 0.5], ["Pt", "3d", 0.5, 0, 0], ["Zn", "1b", 0.5, 0.5, 0.5], ["Zn", "8g", 0.2188, 0.2188, 0.2188]], "relaxed_in": "r²SCAN", "starting_structure": "a calculated one from the Alexandria database"}, "values": {"plasma_frequency_eV": 3.12, "rms_fermi_velocity_1e5_m_per_s": 3.56, "resistivity_times_mean_free_path_1e-16_ohm_m2": 20.4}, "ground_state": {"method": "r²SCAN", "program": "dft", "energy_above_hull_meV_per_atom": 17, "magnetic_order": "none"}, "notes_on_the_results": {"notes": ["On their own k-mesh, these sums have 0.47 states per eV and atom at the Fermi level."]}, "run_times": {"this_property": ["r²SCAN single point with band energies, 2 runs (15 atoms, 256 k-points): 19 s (bands at 28 k-points) and 21 s (bands at 44 k-points) on 4 vCPUs (AMD EPYC).", "r²SCAN single point with band energies, 7 runs (15 atoms, 256 k-points): from 12 s (bands at 110 k-points) to 38 s (bands at 320 k-points) on 16 vCPUs (AMD EPYC), summing to 3.0 min.", "BoltzTraP2, band interpolation and Boltzmann transport, 5 runs (15 atoms, 8 bands): from 3 s (28 irreducible k-points) to 7 s (570 irreducible k-points) on 4 vCPUs (AMD EPYC), summing to 21 s.", "Together these used 51 vCPU-minutes."]}}